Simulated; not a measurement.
{"formula": "K2Mn3Cl8", "space_group": "C2/m", "property": "altermagnetism and spin splitting", "method": {"name": "r²SCAN+U+rVV10 (U = 1.7 eV on Mn)", "program": "dft", "known_error": "Its classing of a given order agreed with a second analysis for all 137 antiferromagnets in our tests, so it is as sure as the calculated order and structure."}, "notes": ["These values belong to the calculated collinear order, which may well not be the real one, and another order would have others.", "The remaining notes are on the crystal's structure and ground state.", "In our tests on five chlorides and bromides, the gap in r²SCAN with a U was up to 1.5 eV too narrow.", "r²SCAN+U+rVV10 can choose the wrong magnetic order, or give one to a crystal that really has none."], "values": {"is_altermagnet": false, "largest_spin_moment_within_a_sphere_μB": 4.49}, "structure": {"cell": {"a": 14.82, "b": 7.557, "c": 6.522, "beta": 107.93}, "sites": [["K", "4i", 0.2637, 0, 0.8322], ["Mn", "2a", 0, 0, 0], ["Mn", "4h", 0, 0.2608, 0.5], ["Cl", "4i", 0.0992, 0, 0.401], ["Cl", "4i", 0.3918, 0, 0.5482], ["Cl", "8j", 0.0981, 0.2325, 0.8916]], "relaxed_in": "r²SCAN+U+rVV10 (U = 1.7 eV on Mn)", "starting_structure": "a calculated one from the Alexandria database"}, "ground_state": {"method": "r²SCAN+U+rVV10", "program": "dft", "energy_above_hull_meV_per_atom": 25, "magnetic_order": "antiferromagnetic"}, "notes_on_the_results": {"notes": ["In the calculated order, spins are opposed in all of the Mn2–Mn2 pairs at 3.61 Å and in none of the Mn1–Mn2 pairs at 3.81 Å. An element's sites are numbered as they come in the structure. The real crystal's pattern can be another.", "It isn't an altermagnet, since a translation takes one spin's atoms to the other's, which makes the two spins' bands the same at every k-point. None of the orders that were searched is one."]}}